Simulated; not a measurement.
{"formula": "BiCuOSe", "space_group": "P4/nmm", "property": "the elastic constants, and the bulk, shear and Young's moduli, in a hybrid", "method": {"name": "small strains in a hybrid, starting from the crystal as relaxed in r²SCAN0", "program": "dft", "run_in": "r²SCAN0", "as_run": ["The DFT code strained the relaxed crystal in r²SCAN0. Its stresses are corrected for a coarse k-mesh by runs of r²SCAN."], "in_general": "The crystal is strained slightly along each independent direction, in the hybrid that relaxed it and its own magnetic order. Each cell's atoms are relaxed on a coarse k-mesh, and r²SCAN's change of stress on a fine one corrects for that, except in a magnetic or correlated insulator, or where a strain nearly closes r²SCAN's gap. The moduli are Hill's means at 0 K. The DFT code relaxes the crystal and each strained cell's atoms, and gives the stresses. Our own scripts combine them and fit the constants."}, "notes": ["The DFT code strained the relaxed crystal in r²SCAN0. Its stresses are corrected for a coarse k-mesh by runs of r²SCAN."], "structure": {"origin_choice": 2, "cell": {"a": 3.9, "c": 8.982}, "sites": [["Bi", "2c", 0.25, 0.25, 0.3625], ["Cu", "2a", 0.75, 0.25, 0], ["O", "2b", 0.75, 0.25, 0.5], ["Se", "2c", 0.25, 0.25, 0.8245]], "relaxed_in": "r²SCAN0", "starting_structure": "a calculated one from the Materials Project"}, "values": {"bulk_modulus_in_GPa": 93, "shear_modulus_in_GPa": 39, "Young's_modulus_in_GPa": 102}, "notes_on_the_results": {"notes": ["Elastic constants in GPa (atoms relaxed under strains of about 1%, x along a and y in the plane of a and b): C₁₁ = 168, C₁₂ = 70.8, C₁₃ = 63.5, C₃₃ = 117, C₄₄ = 30.9, C₆₆ = 51.4.", "A polycrystal, by Hill's mean: bulk modulus 92.7 GPa, shear modulus 38.7 GPa, Young's modulus 102 GPa, Poisson's ratio 0.32.", "Held at the hybrid's lattice and not its own, and with its atoms relaxed, r²SCAN gives a bulk modulus of 92.6 GPa and a shear modulus of 36.2 GPa."]}, "run_times": {"this_calculation": ["r²SCAN relaxation in a fixed cell for the elastic constants (8 atoms, 384 k-points, 4 steps): 27 s on 4 vCPUs (AMD EPYC).", "r²SCAN relaxation in a fixed cell for the elastic constants, 4 runs (8 atoms, 384 k-points): from 17 s (6 steps) to 34 s (4 steps) on 16 vCPUs (AMD EPYC), summing to 1.9 min.", "r²SCAN0 relaxation in a fixed cell for the elastic constants, 4 runs (8 atoms, 64 k-points): from 26 s to 87 s (both of those: 5 steps) on 16 vCPUs, summing to 3.3 min.", "r²SCAN single point for the elastic constants, 8 runs (8 atoms): from 6 s (64 k-points) to 21 s (384 k-points) on 4 vCPUs (AMD EPYC), summing to 1.8 min.", "Together these used 93 vCPU-minutes."]}}